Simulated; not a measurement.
{"formula": "La3Ni3Sn", "space_group": "P6_3/m", "property": "plasma frequency and Fermi velocity", "method": {"name": "r²SCAN", "program": "The DFT code and BoltzTraP2 26.3.1", "known_error": "In our tests on 28 metals, its plasma frequencies missed the measured ones by 13% in the median and were mostly too high, most of all in the magnets Fe and FeSn, at 1.7 and 2.6 times the measured."}, "notes": ["BoltzTraP2 interpolated the bands from 578 irreducible k-points. The sums over the Fermi surface are at 300 K, without spin–orbit coupling. The plasma frequency is Drude's, unscreened. All electrons are taken to have one mean free path λ, which isn't calculated. Correlations that make electrons heavier are left out."], "structure": {"cell": {"a": 9.812, "c": 4.119}, "sites": [["La", "6h", 0.3684, 0.0577, 0.25], ["Ni", "6h", 0.0171, 0.8662, 0.25], ["Sn", "2c", "1/3", "2/3", 0.25]], "relaxed_in": "r²SCAN", "starting_structure": "a calculated one from the Alexandria database"}, "values": {"plasma_frequency_eV": 2.87, "rms_fermi_velocity_1e5_m_per_s": 3.78, "resistivity_times_mean_free_path_1e-16_ohm_m2": 24.2, "lowest_plasma_frequency_eV": 1.57, "highest_plasma_frequency_eV": 4.45, "resistivity_times_mean_free_path_along_best_axis_1e-16_ohm_m2": 10.4, "resistivity_times_mean_free_path_along_worst_axis_1e-16_ohm_m2": 71.2}, "ground_state": {"method": "r²SCAN", "program": "dft", "energy_above_hull_meV_per_atom": 34, "magnetic_order": "none"}, "notes_on_the_results": {"notes": ["The plasma frequency is 1.57 eV in the ab plane and 4.45 along c, with a root mean square of 2.87. On their own k-mesh, these sums have 0.54 states per eV and atom at the Fermi level.", "The resistivity times λ is 71.2 × 10⁻¹⁶ Ω m² in the ab plane and 10.4 along c, with a harmonic mean of 24.2."]}, "run_times": {"this_property": ["r²SCAN single point with band energies, 7 runs (14 atoms, 160 k-points): from 11 s (bands at 30 k-points) to 39 s (bands at 320 k-points) on 16 vCPUs (AMD EPYC), summing to 3.3 min.", "BoltzTraP2, band interpolation and Boltzmann transport, 4 runs (14 atoms, 7 bands): from 3 s (30 irreducible k-points) to 5 s (578 irreducible k-points) on 4 vCPUs (AMD EPYC), summing to 14 s.", "Together these used 54 vCPU-minutes."]}}